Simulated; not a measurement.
{"formula": "La2C2F", "space_group": "C2/c", "property": "optical response and colour of a metal", "method": {"name": "r²SCAN", "program": "dft", "known_error": "In our tests on 21 metals, its reflectance near 633 nm missed the measured one by 4 percentage points in the median, but by 19 to 28 in copper, TiN and AuAl₂, and in an earlier test by 38 in VN."}, "notes": ["The spectrum is that of independent particles, without local fields or spin–orbit coupling. The free electrons' damping isn't calculated, but taken as 0.1 eV. The transitions between bands are smeared by 0.1 eV, and their lifetimes, which would smooth peaks and dips, are left out.", "A reflectance is a flat surface's at normal incidence, and the colour is that of its mirror reflection in daylight. They and ε are means over polarisations. The film is free-standing and has that mean ε, and the sunlight is AM1.5G. The sphere is far smaller than the wavelength, and a value for a range is a mean over photon energy. The dip is the lowest clear local minimum from 390 to 750 nm, and its place is only rough.", "r²SCAN misplaces the f levels of La, so the transitions from or to them are unreliable.", "The lowest plasmon is taken as the first energy at which ε₁ rises through zero with an ε₂ under 2, or under 5 if that zero is sharp. The strongest peak of energy loss can lie far higher. Over 8 eV ε₁ often grazes zero, so the plasmon can be many eV wide, and another zero could have counted. Its energy hasn't been tested against measurement."], "structure": {"cell": {"a": 13.731, "b": 4.371, "c": 6.727, "beta": 107.55}, "sites": [["La", "8f", 0.1398, 0.1818, 0.1149], ["C", "8f", 0.222, 0.3719, 0.5151], ["F", "4e", 0, 0.909, 0.25]], "relaxed_in": "r²SCAN", "starting_structure": "a calculated one, made by putting other elements into a structure from the Materials Project or the Crystallography Open Database and relaxing it with the learned potential PET-OMat"}, "values": {"unscreened_plasma_energy_of_free_electrons_eV": 2.65, "least_unscreened_plasma_energy_over_polarisations_eV": 0.67, "polarisation_of_plasmon_and_onset": "in the direction in which the crystal conducts best", "lowest_plasmon_eV": 10.12, "interband_onset_eV": null, "reflectance_percent": {"450 nm": 32, "550 nm": 45, "633 nm": 41, "650 nm": 40}, "permittivity_at_633_nm": {"ε1": 3.7, "ε2": 8.8}, "dip_in_reflectance": {"wavelength_nm": 660, "reflectance_percent": 40}, "interband_ε2": {"0.5 eV": 20, "0.75 eV": 12, "1 eV": 12, "1.25 eV": 12, "1.5 eV": 9.9, "2 eV": 9.0, "3 eV": 4.6, "5 eV": 5.0}, "colour_CIELAB": {"L*": 72, "a*": -7, "b*": 13, "C*": 15}, "sunlight_absorbed_by_an_opaque_piece_percent": 58, "daylight_through_a_10_nm_film_percent": 46, "width_of_hyperbolic_range_eV": 0.22, "absorption_of_a_small_sphere_in_water_um2_per_um3": {"400 to 700 nm": 29, "700 to 1350 nm": 7.6}, "mean_interband_ε2_from_800_to_2500_nm": 13}, "ground_state": {"method": "r²SCAN", "program": "dft", "energy_above_hull_meV_per_atom": 3, "magnetic_order": "none"}, "notes_on_the_results": {"notes": ["The free electrons' plasma energy is 2.65 eV (3.9 along b, 2.3 along c and 0.7 perpendicular to the bc plane). The plasmon is given for light polarised in the direction in which the crystal conducts best. That polarisation's ε₁ first rises through zero at 2.84 eV, but with an ε₂ of 3.3 that is too damped to count as a plasmon. With such a loss a zero counts only if its width is under a fifth of its energy, and this one's width is 1.27 eV. The lowest zero that is sharp, or has little loss, is the plasmon at 10.12 eV.", "Up to 8 eV, the mean ε₂ of the transitions between bands has local peaks of 21 at 0.6 eV, 13 at 1.2 eV and 6.3 at 5.2 eV. For light polarised in the direction in which the crystal conducts best, the ε₂ of the transitions between bands is already over 1 at 0.3 eV, the lowest energy that is looked at, so no onset is given. A clear window, in which it stays under 1 just above the plasmon, is looked for only where the plasmon lies under 5 eV.", "At 633 nm, by axis, ε is −3.1 + 7.7i along b, 4.2 + 13i at 10° from c and 9.9 + 6.2i nearly perpendicular to the bc plane. Depending on the polarisation, the reflectance runs from 32 to 49%, a contrast of 17 points.", "Between 0.5 and 5 eV, a small sphere of it in water absorbs with its most prominent peak at 2.56 eV, where its cross-section for each volume is 38 μm² per μm³ and ε is −1.0 + 3.5i for the polarisation that absorbs most. The sphere's plasmon needs ε₁ near −3.5 and a small ε₂.", "From 0.70 eV to 0.92 eV the crystal is hyperbolic: ε₁ is negative for one polarisation and positive for another, and in both larger in size than ε₂. The loss matters least at 0.84 eV, where ε is −23 + 17i along b and 15 + 6.6i at 9° from a. Its lower end is set by the negative ε₁, and just beyond it ε is −37 + 38i along b. Its upper end is set by the negative ε₁, and just beyond it ε is −14 + 14i along b."]}, "run_times": {"this_property": ["r²SCAN single point with independent-particle optics (10 atoms, 360 k-points, 180-point k-mesh for the optics, 142 bands, k·p interpolation between the k-points): 42 s on 16 vCPUs (AMD EPYC)."]}}